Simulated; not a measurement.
{"formula": "V2Rh3Si", "space_group": "Cmmm", "property": "plasma frequency and Fermi velocity", "method": {"name": "r²SCAN", "program": "The DFT code and BoltzTraP2 26.3.1", "known_error": "In our tests on 28 metals, its plasma frequencies missed the measured ones by 13% in the median and were mostly too high, most of all in the magnets Fe and FeSn, at 1.7 and 2.6 times the measured."}, "notes": ["BoltzTraP2 interpolated the bands from 1428 irreducible k-points. The sums over the Fermi surface are at 300 K, without spin–orbit coupling. The plasma frequency is Drude's, unscreened. All electrons are taken to have one mean free path λ, which isn't calculated. Correlations that make electrons heavier are left out.", "These are the figures of the magnetic order that is given, and can change much with that order.", "The remaining notes are on the crystal's structure and ground state.", "r²SCAN can give a metal moments that are too large, or that the real one lacks, and can choose the wrong order."], "caution": "The crystal's structure or ground state is in some doubt; see the notes after the results.", "values": {"plasma_frequency_eV": 3.0, "rms_fermi_velocity_1e5_m_per_s": 3.36, "resistivity_times_mean_free_path_1e-16_ohm_m2": 20.8, "lowest_plasma_frequency_eV": 1.62, "highest_plasma_frequency_eV": 4.04, "resistivity_times_mean_free_path_along_best_axis_1e-16_ohm_m2": 12.7, "resistivity_times_mean_free_path_along_worst_axis_1e-16_ohm_m2": 64.9, "spin_polarisation_of_current_percent": -16}, "structure": {"cell": {"a": 3.924, "b": 11.885, "c": 6.868}, "sites": [["V", "2a", 0, 0, 0], ["V", "2d", 0, 0, 0.5], ["V", "4i", 0, 0.3284, 0], ["Rh", "4l", 0, 0.5, 0.2596], ["Rh", "8n", 0, 0.1697, 0.2786], ["Si", "4j", 0, 0.3408, 0.5]], "relaxed_in": "r²SCAN", "starting_structure": "a calculated one from the Alexandria database"}, "ground_state": {"method": "r²SCAN", "program": "dft", "energy_above_hull_meV_per_atom": 54, "magnetic_order": "ferrimagnetic"}, "notes_on_the_results": {"notes": ["The plasma frequency is 4.04 eV along c, 2.85 along a and 1.62 along b, with a root mean square of 3.00.", "The resistivity times λ is 12.7 × 10⁻¹⁶ Ω m² along c, 19.8 along a and 64.9 along b, with a harmonic mean of 20.8.", "The mean plasma frequency is 1.95 eV for the majority spin and 2.29 eV for the minority spin, which add in squares. In these sums the two spins have 0.27 and 0.13 states per eV and atom, with root-mean-square velocities of 2.66 and 4.48 × 10⁵ m/s. With one relaxation time, the current's spin polarisation is 16%, in favour of the minority spin.", "The remaining notes are on the crystal's structure and ground state.", "In its magnetic order, a distortion shifts atoms by up to 0.02 Å, which is averaged out in the structure that is given."]}, "run_times": {"this_property": ["r²SCAN single point with band energies, 10 runs (12 atoms, 768 k-points, spin-polarised): from 49 s (bands at 99 k-points) to 1.7 min (bands at 476 k-points) on 16 vCPUs (AMD EPYC), summing to 12 min.", "BoltzTraP2, band interpolation and Boltzmann transport, 4 runs (12 atoms, 20 bands): from 5 s (99 irreducible k-points) to 18 s (1,428 irreducible k-points) on 4 vCPUs (AMD EPYC), summing to 42 s.", "Together these used 3.4 vCPU-hours."]}}